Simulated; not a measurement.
{"formula": "Fe15Ge", "space_group": "Cmmm", "property": "magnetic moments under pressure", "method": {"name": "r²SCAN, from cells of slightly less and more volume with the shape and atoms relaxed, at 0 K", "program": "dft", "known_error": "In our tests of r²SCAN on three strongly magnetic metals, the net moment's fall with pressure was within 12% of the measured one in two of them, but three times too small in YFe₂, and in 29 crystals whose d ln m/d ln V was 1 or more, another meta-GGA found no magnetic order in half, and typically differed by a factor of two in the rest."}, "notes": ["The remaining notes are on the crystal's structure and ground state.", "r²SCAN can give a metal moments that are too large, or that the real one lacks, and can choose the wrong order."], "values": {"log_moment_slope_with_log_volume": 0.6, "hydrostatic_bulk_modulus_GPa": 172}, "structure": {"cell": {"a": 5.768, "b": 8.107, "c": 8.082}, "sites": [["Fe", "2a", 0, 0, 0], ["Fe", "2b", 0.5, 0, 0], ["Fe", "2c", 0.5, 0, 0.5], ["Fe", "4e", 0.25, 0.25, 0], ["Fe", "4f", 0.25, 0.25, 0.5], ["Fe", "8n", 0, 0.2485, 0.2506], ["Fe", "8o", 0.2551, 0, 0.2469], ["Ge", "2d", 0, 0, 0.5]], "relaxed_in": "r²SCAN", "starting_structure": "a guess, made by putting other elements into another crystal's structure, and relaxing or resizing it with learned potentials"}, "ground_state": {"method": "r²SCAN", "program": "dft", "energy_above_hull_meV_per_atom": 0, "magnetic_order": "ferromagnetic"}, "notes_on_the_results": {"notes": ["With 2% less and more volume (steps of 0.02 in ln V), and the shape and atoms relaxed, in the same magnetic order, the pressure changes by +3.58 and −3.30 GPa, which is a bulk modulus of 172 GPa. Each 1% of volume changes a by 0.29%, b by 0.36% and c by 0.35%.", "The integral of the spin density's size, which is 2.73 μB per atom, changes by −1.23% when squeezed and by +1.18% when stretched, so d ln m/d ln V is 0.60. The net moment changes by −0.400 and +0.366 μB per formula unit."]}, "run_times": {"this_property": ["r²SCAN relaxation in a fixed cell, 8 runs (16 atoms, 500 k-points, spin-polarised): from 43 s (2 steps) to 56 s (3 steps) on 16 vCPUs (AMD EPYC), summing to 6.4 min."]}}